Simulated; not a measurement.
{"pair": "Fe–Zr", "atomic_numbers": [26, 40], "series": ["Short-range repulsion between Fe and another atom", "Short-range repulsion between Zr and another atom"], "about": "The energy of two neutral atoms as they're pushed together, over that of the separate atoms in the same method. It sets how an ion scatters and slows in plasma etching, sputtering and implantation. Each value is that of the lowest electronic state found with the nuclei at rest. A real collision can be too fast to stay in that state, and can eject electrons, and in a solid the neighbours change the last few eV.", "method": "All-electron calculations in PySCF, spin-unrestricted, with scalar relativity (spin-free X2C), Gaussian nuclei, density fitting and no spin–orbit coupling. The basis is Dyall's uncontracted all-electron triple-zeta one, to which we added even-tempered diffuse functions, and d and f functions in its gaps. It has no counterpoise correction. Of the functionals, r²SCAN is the main one, and only ωB97M-V has a term for dispersion.", "search": "At each distance r²SCAN searched the spins and the numbers of filled σ, π, δ and φ orbitals, in the like double-zeta basis, with real orbitals and the symmetry C2v. It moved one electron at a time, tried the neighbouring distances' configurations and orbitals, and tried opposite spins on the two atoms. The other methods ranked up to twelve of its configurations within 2 eV of its lowest, in that basis. Its own lowest few and each of theirs were then run in the triple-zeta basis, where each method gives its lowest. They all start from r²SCAN's orbitals, so they can miss a state that it puts higher or lacks, as where Hartree–Fock would part the two spins further, or slide into another of the same symmetry. No solution's stability was tested, so one may be a saddle point, and too high. For each free atom, up to eight within 2 eV were run in every method. A d-block atom was also run from every high-spin filling of its s and d orbitals, and of their hybrids. Under about 100 eV, Hartree–Fock then made a like search of its own for the pair, and gives the lower of its two results. MP2 and CCSD(T) weren't run on that search's states.", "correlated_methods": "CCSD(T) is unrestricted MP2 in the triple-zeta basis, plus the difference between CCSD(T) and MP2 in the double-zeta one, without its highest empty orbitals. For the pair it's the lowest over the configurations that are lowest in r²SCAN, ωB97M-V or MP2. A run with an amplitude over 0.6 has broken down, and isn't counted, for the pair or for an atom. CCSD(T) also needs the same Hartree–Fock determinant in both bases. So under 100 eV it isn't given where a jump in the difference between their MP2 correlation energies suggests otherwise, as at about 0.2% of points. MP2 and CCSD(T) correlate the outer 28 of the 66 electrons, and are given only at distances where a gap still lies between those and the rest. In MP2 tests of four heavy pairs that freeze shallow shells, that raised the repulsion by up to 4% at 20 to 110 eV, and by up to 16% at a few eV.", "formulas": "ZBL, Kr–C and Molière aren't calculations of this pair. They're the general screened Coulomb formulas that simulators of sputtering and implantation use, with the last two on Firsov's screening length, as in SDTrimSP's manual (Mutzke et al., report IPP 2019-02).", "numerical_checks": "A sample of 89 pairs was searched again, about twice as widely. Atoms with open d shells are the hardest to search, and there is one such atom in 39 of those pairs, and two in 14. Of the sample's 1845 distances, the second search was over 0.05 eV lower at 5 (at worst by 0.08 eV, for Mg–La at 2.2 Å, or 4% of its energy of 2.11 eV), and the first at 4 (at worst by 0.12 eV, for Br–Zr at 2 Å, or 7.1% of its energy of -1.67 eV). At 24 test geometries of 12 pairs, a much finer grid, exact integrals on the same density, and dropping fewer nearly dependent functions each moved r²SCAN's repulsion by at most 0.004 eV, and at most 0.7%.", "lab_check": "This sort of pair hasn't been checked against measurements, which we have only for pairs of noble gases. Pairs of noble gases missed our check against 26 curves of 14 pairs, which were fitted to the scattering of fast beams between 1954 and 1974, and mostly come from one review (Leonas, Sov. Phys. Usp. 15, 266 (1973)). At the middles of those curves, from 0.4 to 78 eV, r²SCAN's closest approach is off by a mean 5.4% (the mark was 5%, the signed mean is +3.7% and the worst 13%), CCSD(T)'s by 5.4% and the ZBL formula's by 9.7%. In its changes between pairs, of a mean 0.61 Å, r²SCAN is off by 21% (the mark was a third), with the right sign in 219 of the 222 over 0.1 Å.", "doubts": ["CCSD(T) puts the free Zr atom's configuration that is lowest in r²SCAN 0.7 eV over another. So the two methods' curves end in unlike atoms, and r²SCAN's last few eV are less sure, as are the formulas' errors against them.", "Some of these results are doubtful; see the notes after them."], "free_atoms_in_r²SCAN": {"Fe": {"spin": 4, "highest_filled_level_eV": -4.53}, "Zr": {"spin": 4, "highest_filled_level_eV": -3.19, "spin_in_other_methods": {"LDA": 2, "ωB97M-V": 2, "Hartree–Fock": 2, "MP2": 2, "CCSD(T)": 2}}}, "energies_eV": [{"distance_Å": 0.25, "r²SCAN": 10591.2, "LDA": 10567.2, "PBE0": 10585.0, "ωB97M-V": 10590.5, "Hartree–Fock": 10599.8, "ZBL": 10753.4, "Kr–C": 10566.1, "Molière": 10588.4}, {"distance_Å": 0.3, "r²SCAN": 6957.6, "LDA": 6938.3, "PBE0": 6953.1, "ωB97M-V": 6957.8, "Hartree–Fock": 6967.3, "ZBL": 6962.9, "Kr–C": 6886.8, "Molière": 7151.3}, {"distance_Å": 0.35, "r²SCAN": 4622.4, "LDA": 4607.4, "PBE0": 4619.2, "ωB97M-V": 4622.8, "Hartree–Fock": 4629.3, "MP2": 4626.0, "CCSD(T)": 4627.0, "ZBL": 4706.6, "Kr–C": 4674.7, "Molière": 5054.3}, {"distance_Å": 0.4, "r²SCAN": 3212.4, "LDA": 3200.0, "PBE0": 3210.5, "ωB97M-V": 3213.4, "Hartree–Fock": 3220.5, "MP2": 3215.6, "CCSD(T)": 3217.0, "ZBL": 3290.2, "Kr–C": 3273.2, "Molière": 3688.0}, {"distance_Å": 0.45, "r²SCAN": 2304.4, "LDA": 2293.0, "PBE0": 2302.9, "ωB97M-V": 2305.2, "Hartree–Fock": 2313.7, "MP2": 2306.2, "CCSD(T)": 2308.4, "ZBL": 2363.1, "Kr–C": 2349.7, "Molière": 2753.7}, {"distance_Å": 0.5, "r²SCAN": 1681.3, "LDA": 1671.1, "PBE0": 1679.7, "ωB97M-V": 1682.0, "Hartree–Fock": 1688.6, "MP2": 1683.4, "CCSD(T)": 1684.8, "ZBL": 1735.1, "Kr–C": 1722.0, "Molière": 2091.2}, {"distance_Å": 0.6, "r²SCAN": 944.8, "LDA": 937.5, "PBE0": 943.9, "ωB97M-V": 945.7, "Hartree–Fock": 951.0, "MP2": 946.3, "CCSD(T)": 947.7, "ZBL": 985.2, "Kr–C": 972.2, "Molière": 1250.0}, {"distance_Å": 0.7, "r²SCAN": 526.3, "LDA": 519.9, "PBE0": 525.5, "ωB97M-V": 526.8, "Hartree–Fock": 533.0, "MP2": 525.0, "CCSD(T)": 527.6, "ZBL": 589.4, "Kr–C": 578.2, "Molière": 772.1}, {"distance_Å": 0.8, "r²SCAN": 289.1, "LDA": 284.0, "PBE0": 288.7, "ωB97M-V": 289.6, "Hartree–Fock": 295.4, "MP2": 287.1, "CCSD(T)": 289.9, "ZBL": 366.6, "Kr–C": 357.5, "Molière": 487.7}, {"distance_Å": 0.9, "r²SCAN": 163.0, "LDA": 158.5, "PBE0": 162.8, "ωB97M-V": 163.6, "Hartree–Fock": 169.9, "MP2": 160.3, "CCSD(T)": 163.6, "ZBL": 235.0, "Kr–C": 227.6, "Molière": 313.2}, {"distance_Å": 1.0, "r²SCAN": 93.55, "LDA": 89.38, "PBE0": 93.56, "ωB97M-V": 94.28, "Hartree–Fock": 101.3, "MP2": 90.13, "CCSD(T)": 94.16, "ZBL": 154.4, "Kr–C": 148.2, "Molière": 203.7}, {"distance_Å": 1.1, "r²SCAN": 53.43, "LDA": 49.41, "PBE0": 53.65, "ωB97M-V": 54.34, "Hartree–Fock": 62.12, "MP2": 49.05, "CCSD(T)": 54.03, "ZBL": 103.6, "Kr–C": 98.16, "Molière": 133.8}, {"distance_Å": 1.2, "r²SCAN": 29.37, "LDA": 25.44, "PBE0": 29.81, "ωB97M-V": 30.5, "Hartree–Fock": 39.0, "MP2": 24.27, "CCSD(T)": 30.05, "ZBL": 70.79, "Kr–C": 65.88, "Molière": 88.63}, {"distance_Å": 1.3, "r²SCAN": 14.82, "LDA": 10.95, "PBE0": 15.48, "ωB97M-V": 16.18, "Hartree–Fock": 25.3, "MP2": 8.545, "CCSD(T)": 15.48, "ZBL": 49.2, "Kr–C": 44.67, "Molière": 59.12}, {"distance_Å": 1.4, "r²SCAN": 6.223, "LDA": 2.395, "PBE0": 7.075, "ωB97M-V": 7.792, "Hartree–Fock": 17.12, "MP2": -0.561, "ZBL": 34.73, "Kr–C": 30.55, "Molière": 39.68}, {"distance_Å": 1.5, "r²SCAN": 1.367, "LDA": -2.429, "PBE0": 2.39, "ωB97M-V": 3.129, "Hartree–Fock": 12.07, "MP2": -6.514, "CCSD(T)": 2.105, "ZBL": 24.87, "Kr–C": 21.03, "Molière": 26.76}, {"distance_Å": 1.6, "r²SCAN": -1.18, "LDA": -4.949, "PBE0": -0.009, "ωB97M-V": 0.759, "Hartree–Fock": 8.863, "MP2": -8.579, "CCSD(T)": -0.391, "ZBL": 18.04, "Kr–C": 14.56, "Molière": 18.13}, {"distance_Å": 1.8, "r²SCAN": -2.744, "LDA": -6.406, "PBE0": -1.452, "ωB97M-V": -0.467, "Hartree–Fock": 5.093, "MP2": -6.34, "CCSD(T)": -2.525, "ZBL": 9.824, "Kr–C": 7.068, "Molière": 8.417}], "closest_approach": {"about": "The turning point of a head-on collision with that energy in the centre-of-mass frame, by interpolating each method's energies.", "values": [{"energy_eV": 1, "distance_Å": {"r²SCAN": 1.511, "LDA": 1.423, "PBE0": 1.547, "ωB97M-V": 1.583, "MP2": 1.379, "CCSD(T)": 1.537, "ZBL": 2.673, "Kr–C": 2.359, "Molière": 2.371}, "formulas'_errors_in_%_of_r²SCAN's_distance": {"ZBL": 76.9, "Kr–C": 56.1, "Molière": 56.9}, "of_the_methods_but_Hartree–Fock": {"spread_in_%_of_r²SCAN's_distance": 13.5, "against_ZBL": "all stop the atoms closer together"}}, {"energy_eV": 3, "distance_Å": {"r²SCAN": 1.459, "LDA": 1.391, "PBE0": 1.483, "ωB97M-V": 1.504, "MP2": 1.355, "CCSD(T)": 1.475, "ZBL": 2.231, "Kr–C": 2.042, "Molière": 2.074}, "formulas'_errors_in_%_of_r²SCAN's_distance": {"ZBL": 52.9, "Kr–C": 40.0, "Molière": 42.2}, "of_the_methods_but_Hartree–Fock": {"spread_in_%_of_r²SCAN's_distance": 10.2, "against_ZBL": "all stop the atoms closer together"}}, {"energy_eV": 10, "distance_Å": {"r²SCAN": 1.349, "LDA": 1.309, "PBE0": 1.358, "ωB97M-V": 1.368, "Hartree–Fock": 1.56, "MP2": 1.288, "CCSD(T)": 1.357, "ZBL": 1.794, "Kr–C": 1.703, "Molière": 1.755}, "formulas'_errors_in_%_of_r²SCAN's_distance": {"ZBL": 33.0, "Kr–C": 26.3, "Molière": 30.1}, "of_the_methods_but_Hartree–Fock": {"spread_in_%_of_r²SCAN's_distance": 5.9, "against_ZBL": "all stop the atoms closer together"}}, {"energy_eV": 30, "distance_Å": {"r²SCAN": 1.197, "LDA": 1.177, "PBE0": 1.199, "ωB97M-V": 1.203, "Hartree–Fock": 1.259, "MP2": 1.172, "CCSD(T)": 1.2, "ZBL": 1.443, "Kr–C": 1.405, "Molière": 1.471}, "formulas'_errors_in_%_of_r²SCAN's_distance": {"ZBL": 20.6, "Kr–C": 17.4, "Molière": 22.9}, "of_the_methods_but_Hartree–Fock": {"spread_in_%_of_r²SCAN's_distance": 2.5, "against_ZBL": "all stop the atoms closer together"}}, {"energy_eV": 100, "distance_Å": {"r²SCAN": 0.988, "LDA": 0.981, "PBE0": 0.988, "ωB97M-V": 0.989, "Hartree–Fock": 1.003, "MP2": 0.982, "CCSD(T)": 0.989, "ZBL": 1.109, "Kr–C": 1.095, "Molière": 1.171}, "formulas'_errors_in_%_of_r²SCAN's_distance": {"ZBL": 12.3, "Kr–C": 10.9, "Molière": 18.5}, "of_the_methods_but_Hartree–Fock": {"spread_in_%_of_r²SCAN's_distance": 0.9, "against_ZBL": "all stop the atoms closer together"}}, {"energy_eV": 300, "distance_Å": {"r²SCAN": 0.794, "LDA": 0.791, "PBE0": 0.793, "ωB97M-V": 0.794, "Hartree–Fock": 0.797, "MP2": 0.793, "CCSD(T)": 0.794, "ZBL": 0.844, "Kr–C": 0.838, "Molière": 0.91}, "formulas'_errors_in_%_of_r²SCAN's_distance": {"ZBL": 6.4, "Kr–C": 5.6, "Molière": 14.6}, "of_the_methods_but_Hartree–Fock": {"spread_in_%_of_r²SCAN's_distance": 0.4, "against_ZBL": "all stop the atoms closer together"}}, {"energy_eV": 1000, "distance_Å": {"r²SCAN": 0.59, "LDA": 0.589, "PBE0": 0.59, "ωB97M-V": 0.59, "Hartree–Fock": 0.591, "MP2": 0.59, "CCSD(T)": 0.591, "ZBL": 0.597, "Kr–C": 0.595, "Molière": 0.646}, "formulas'_errors_in_%_of_r²SCAN's_distance": {"ZBL": 1.2, "Kr–C": 0.8, "Molière": 9.4}, "of_the_methods_but_Hartree–Fock": {"spread_in_%_of_r²SCAN's_distance": 0.3, "against_ZBL": "all stop the atoms closer together"}}, {"energy_eV": 3000, "distance_Å": {"r²SCAN": 0.41, "LDA": 0.4094, "PBE0": 0.4099, "ωB97M-V": 0.41, "Hartree–Fock": 0.4104, "MP2": 0.4101, "CCSD(T)": 0.4102, "ZBL": 0.4136, "Kr–C": 0.4128, "Molière": 0.435}, "formulas'_errors_in_%_of_r²SCAN's_distance": {"ZBL": 0.9, "Kr–C": 0.7, "Molière": 6.1}, "of_the_methods_but_Hartree–Fock": {"spread_in_%_of_r²SCAN's_distance": 0.2, "against_ZBL": "all stop the atoms closer together"}}]}, "momentum_transfer_cross_section": {"about": "The classical scattering integral of 1 − cos θ over the impact area, at that energy in the centre-of-mass frame, by our own quadrature. A calculated curve counts only where it's positive, so the pair's attraction is left out. The nuclear stopping is the energy that the moving atom loses to one at rest, integrated over the impact area, and so is that area times half its loss in a head-on collision. It's for the elements' mean masses, and leaves out electronic stopping.", "values": [{"energy_eV": 100, "area_Å²": {"r²SCAN": 3.5, "LDA": 3.44, "PBE0": 3.5, "ωB97M-V": 3.5, "MP2": 3.45, "CCSD(T)": 3.51, "ZBL": 4.53, "Kr–C": 4.4, "Molière": 4.95}, "formulas'_errors_in_%_of_r²SCAN's_area": {"ZBL": 29.5, "Kr–C": 25.8, "Molière": 41.5}, "nuclear_stopping": {"Fe on Zr": {"energy_in_the_laboratory_eV": 161, "eV_Å²": {"r²SCAN": 266.0, "ZBL": 344.0}}, "Zr on Fe": {"energy_in_the_laboratory_eV": 263, "eV_Å²": {"r²SCAN": 434.0, "ZBL": 563.0}}}}, {"energy_eV": 300, "area_Å²": {"r²SCAN": 2.31, "LDA": 2.29, "PBE0": 2.31, "ωB97M-V": 2.31, "MP2": 2.31, "CCSD(T)": 2.31, "ZBL": 2.7, "Kr–C": 2.66, "Molière": 3.1}, "formulas'_errors_in_%_of_r²SCAN's_area": {"ZBL": 16.9, "Kr–C": 15.2, "Molière": 34.3}, "nuclear_stopping": {"Fe on Zr": {"energy_in_the_laboratory_eV": 484, "eV_Å²": {"r²SCAN": 526.0, "ZBL": 615.0}}, "Zr on Fe": {"energy_in_the_laboratory_eV": 790, "eV_Å²": {"r²SCAN": 860.0, "ZBL": 1010.0}}}}, {"energy_eV": 1000, "area_Å²": {"r²SCAN": 1.34, "LDA": 1.34, "PBE0": 1.34, "ωB97M-V": 1.34, "MP2": 1.34, "CCSD(T)": 1.34, "ZBL": 1.41, "Kr–C": 1.4, "Molière": 1.66}, "formulas'_errors_in_%_of_r²SCAN's_area": {"ZBL": 5.0, "Kr–C": 4.0, "Molière": 23.4}, "nuclear_stopping": {"Fe on Zr": {"energy_in_the_laboratory_eV": 1612, "eV_Å²": {"r²SCAN": 1020.0, "ZBL": 1070.0}}, "Zr on Fe": {"energy_in_the_laboratory_eV": 2634, "eV_Å²": {"r²SCAN": 1660.0, "ZBL": 1750.0}}}}, {"energy_eV": 3000, "area_Å²": {"r²SCAN": 0.698, "LDA": 0.696, "PBE0": 0.697, "ωB97M-V": 0.698, "MP2": 0.699, "CCSD(T)": 0.699, "ZBL": 0.707, "Kr–C": 0.704, "Molière": 0.81}, "formulas'_errors_in_%_of_r²SCAN's_area": {"ZBL": 1.3, "Kr–C": 0.9, "Molière": 16.0}, "nuclear_stopping": {"Fe on Zr": {"energy_in_the_laboratory_eV": 4837, "eV_Å²": {"r²SCAN": 1590.0, "ZBL": 1610.0}}, "Zr on Fe": {"energy_in_the_laboratory_eV": 7901, "eV_Å²": {"r²SCAN": 2600.0, "ZBL": 2630.0}}}}]}, "electronic_states": {"about": "In r²SCAN. The screening is the energy as a share of the bare nuclei's repulsion. The spin is the excess of electrons with one spin over those with the other, or 2S. Where S² is well over S(S + 1), the determinant mixes several spin states, and its spin needn't be the true ground state's. Other methods' spins are given where their lowest configuration's differs. A dipole is positive if the second atom's end is. The next configuration's energy is over the lowest's, and is given only where one that was run lies within 1 eV. It has to differ in its numbers of σ, π, δ or φ electrons, or of doubly filled orbitals.", "values": [{"distance_Å": 0.25, "screening": 0.177, "electrons": "26 σ, 28 π, 12 δ", "spin": 0, "S²": 0.0, "highest_filled_level_eV": -4.98, "dipole_D": 6.47, "starts_tried": 7}, {"distance_Å": 0.3, "screening": 0.139, "electrons": "28 σ, 26 π, 12 δ", "spin": 2, "S²": 2.01, "highest_filled_level_eV": -5.55, "dipole_D": 4.05, "starts_tried": 11}, {"distance_Å": 0.35, "screening": 0.108, "electrons": "28 σ, 26 π, 12 δ", "spin": 2, "S²": 2.02, "highest_filled_level_eV": -5.54, "dipole_D": 3.6, "starts_tried": 14}, {"distance_Å": 0.4, "screening": 0.0858, "electrons": "27 σ, 27 π, 12 δ", "spin": 2, "S²": 2.01, "highest_filled_level_eV": -5.41, "dipole_D": 2.4, "next_configuration_eV": 0.86, "starts_tried": 17}, {"distance_Å": 0.45, "screening": 0.0692, "electrons": "27 σ, 28 π, 11 δ", "spin": 2, "S²": 2.01, "highest_filled_level_eV": -3.65, "dipole_D": 0.92, "next_configuration_eV": 0.01, "starts_tried": 22}, {"distance_Å": 0.5, "screening": 0.0561, "electrons": "28 σ, 28 π, 10 δ", "spin": 2, "S²": 2.18, "highest_filled_level_eV": -3.92, "dipole_D": 0.03, "next_configuration_eV": 0.75, "starts_tried": 22}, {"distance_Å": 0.6, "screening": 0.0379, "electrons": "29 σ, 28 π, 9 δ", "spin": 2, "S²": 2.01, "highest_filled_level_eV": -3.17, "dipole_D": 0.69, "next_configuration_eV": 0.24, "starts_tried": 22}, {"distance_Å": 0.7, "screening": 0.0246, "electrons": "30 σ, 28 π, 8 δ", "spin": 0, "S²": 0.0, "highest_filled_level_eV": -3.65, "dipole_D": -0.1, "starts_tried": 15}, {"distance_Å": 0.8, "screening": 0.0154, "electrons": "30 σ, 28 π, 8 δ", "spin": 0, "S²": 0.0, "highest_filled_level_eV": -3.8, "dipole_D": 0.43, "starts_tried": 10}, {"distance_Å": 0.9, "screening": 0.0098, "electrons": "30 σ, 28 π, 8 δ", "spin": 0, "S²": 0.0, "highest_filled_level_eV": -3.77, "dipole_D": 1.13, "starts_tried": 8}, {"distance_Å": 1.0, "screening": 0.00625, "electrons": "30 σ, 28 π, 8 δ", "spin": 0, "S²": 0.0, "highest_filled_level_eV": -3.72, "dipole_D": 1.46, "starts_tried": 8}, {"distance_Å": 1.1, "screening": 0.00392, "electrons": "30 σ, 28 π, 8 δ", "spin": 0, "S²": 0.0, "highest_filled_level_eV": -3.67, "dipole_D": 1.59, "next_configuration_eV": 0.87, "starts_tried": 12}, {"distance_Å": 1.2, "screening": 0.00235, "electrons": "30 σ, 28 π, 8 δ", "spin": 0, "S²": 0.24, "highest_filled_level_eV": -3.66, "dipole_D": 1.37, "next_configuration_eV": 0.76, "starts_tried": 28}, {"distance_Å": 1.3, "screening": 0.00129, "electrons": "30 σ, 28 π, 8 δ", "spin": 0, "S²": 0.29, "highest_filled_level_eV": -3.71, "dipole_D": 1.29, "next_configuration_eV": 0.72, "starts_tried": 28}, {"distance_Å": 1.4, "screening": 0.000582, "electrons": "30 σ, 28 π, 8 δ", "spin": 0, "S²": 0.29, "highest_filled_level_eV": -3.79, "dipole_D": 1.31, "spin_in_other_methods": {"MP2": 2}, "next_configuration_eV": 0.75, "starts_tried": 28}, {"distance_Å": 1.5, "screening": 0.000137, "electrons": "30 σ, 28 π, 8 δ", "spin": 0, "S²": 0.24, "highest_filled_level_eV": -3.9, "dipole_D": 1.42, "next_configuration_eV": 0.83, "starts_tried": 33}, {"distance_Å": 1.6, "screening": -0.000126, "electrons": "30 σ, 28 π, 8 δ", "spin": 0, "S²": 0.17, "highest_filled_level_eV": -4.02, "dipole_D": 1.57, "next_configuration_eV": 0.95, "starts_tried": 31}, {"distance_Å": 1.8, "screening": -0.00033, "electrons": "30 σ, 28 π, 8 δ", "spin": 0, "S²": 0.67, "highest_filled_level_eV": -3.74, "dipole_D": 1.99, "spin_in_other_methods": {"MP2": 2}, "starts_tried": 33}]}, "convergence_with_the_basis": [{"distance_Å": 0.4, "r²SCAN_eV": {"double_zeta": 3248.0, "triple_zeta": 3212.4, "quadruple_zeta": 3208.4}, "triple_over_quadruple_in_%": 0.1}, {"distance_Å": 0.8, "r²SCAN_eV": {"double_zeta": 291.9, "triple_zeta": 289.1, "quadruple_zeta": 288.5}, "triple_over_quadruple_in_%": 0.2}, {"distance_Å": 1.2, "r²SCAN_eV": {"double_zeta": 29.76, "triple_zeta": 29.37, "quadruple_zeta": 29.18}, "triple_over_quadruple_in_%": 0.6}, {"distance_Å": 1.4, "r²SCAN_eV": {"double_zeta": 6.315, "triple_zeta": 6.223, "quadruple_zeta": 6.135}, "triple_over_quadruple_in_%": 1.4}], "against_VASP": {"about": "How close VASP's PAW files can come. These are other runs than those above: r²SCAN without spin and with Fermi smearing of 0.3 eV, for the pair and its atoms, so that both codes treat spin and occupations alike. The values are free energies. VASP had its PBE-made files, a cubic box of 11 Å and the stated cutoff. Its error is against PySCF with all electrons, and includes those of its frozen cores, its overlapping spheres, its cutoff and its box, and that of PySCF's basis. The box's reached 3.5% in tests with Cs, at 3 eV. VASP's error is given as a percentage only where the all-electron repulsion is over 3 eV. A null is a run that didn't converge or finish, as VASP's may not where its spheres overlap far.", "values": [{"distance_Å": 0.9, "all_electrons_eV": 159.4, "VASP_eV": {"Fe and Zr_sv at 400 eV": 114.6, "Fe_pv and Zr_sv at 400 eV": 146.5, "Fe_sv_GW and Zr_sv_GW at 900 eV": 188.9}, "error_in_%": {"Fe and Zr_sv at 400 eV": -28.1, "Fe_pv and Zr_sv at 400 eV": -8.1, "Fe_sv_GW and Zr_sv_GW at 900 eV": 18.5}}, {"distance_Å": 1.0, "all_electrons_eV": 89.96, "VASP_eV": {"Fe and Zr_sv at 400 eV": 65.01, "Fe_pv and Zr_sv at 400 eV": 83.71, "Fe_sv_GW and Zr_sv_GW at 900 eV": 103.5}, "error_in_%": {"Fe and Zr_sv at 400 eV": -27.7, "Fe_pv and Zr_sv at 400 eV": -6.9, "Fe_sv_GW and Zr_sv_GW at 900 eV": 15.0}}, {"distance_Å": 1.1, "all_electrons_eV": 49.83, "VASP_eV": {"Fe and Zr_sv at 400 eV": 38.15, "Fe_pv and Zr_sv at 400 eV": 47.92, "Fe_sv_GW and Zr_sv_GW at 900 eV": 55.06}, "error_in_%": {"Fe and Zr_sv at 400 eV": -23.4, "Fe_pv and Zr_sv at 400 eV": -3.8, "Fe_sv_GW and Zr_sv_GW at 900 eV": 10.5}}, {"distance_Å": 1.2, "all_electrons_eV": 25.77, "VASP_eV": {"Fe and Zr_sv at 400 eV": 22.08, "Fe_pv and Zr_sv at 400 eV": 25.88, "Fe_sv_GW and Zr_sv_GW at 900 eV": 27.49}, "error_in_%": {"Fe and Zr_sv at 400 eV": -14.3, "Fe_pv and Zr_sv at 400 eV": 0.4, "Fe_sv_GW and Zr_sv_GW at 900 eV": 6.7}}, {"distance_Å": 1.3, "all_electrons_eV": 11.23, "VASP_eV": {"Fe and Zr_sv at 400 eV": 11.24, "Fe_pv and Zr_sv at 400 eV": 12.31, "Fe_sv_GW and Zr_sv_GW at 900 eV": 11.66}, "error_in_%": {"Fe and Zr_sv at 400 eV": 0.0, "Fe_pv and Zr_sv at 400 eV": 9.6, "Fe_sv_GW and Zr_sv_GW at 900 eV": 3.8}}, {"distance_Å": 1.4, "all_electrons_eV": 2.639, "VASP_eV": {"Fe and Zr_sv at 400 eV": 3.891, "Fe_pv and Zr_sv at 400 eV": 4.147, "Fe_sv_GW and Zr_sv_GW at 900 eV": 2.665}}, {"distance_Å": 1.5, "all_electrons_eV": -2.212, "VASP_eV": {"Fe and Zr_sv at 400 eV": -0.826, "Fe_pv and Zr_sv at 400 eV": -0.716, "Fe_sv_GW and Zr_sv_GW at 900 eV": -2.262}}, {"distance_Å": 1.6, "all_electrons_eV": -4.756, "VASP_eV": {"Fe and Zr_sv at 400 eV": -3.651, "Fe_pv and Zr_sv at 400 eV": -3.555, "Fe_sv_GW and Zr_sv_GW at 900 eV": -4.792}}, {"distance_Å": 1.8, "all_electrons_eV": -6.305, "VASP_eV": {"Fe and Zr_sv at 400 eV": -5.871, "Fe_pv and Zr_sv at 400 eV": -5.833, "Fe_sv_GW and Zr_sv_GW at 900 eV": -6.308}}, {"distance_Å": 2.0, "all_electrons_eV": -5.961, "VASP_eV": {"Fe and Zr_sv at 400 eV": -5.841, "Fe_pv and Zr_sv at 400 eV": -5.828, "Fe_sv_GW and Zr_sv_GW at 900 eV": -5.953}}, {"distance_Å": 2.2, "all_electrons_eV": -5.095, "VASP_eV": {"Fe and Zr_sv at 400 eV": -5.057, "Fe_pv and Zr_sv at 400 eV": -5.042, "Fe_sv_GW and Zr_sv_GW at 900 eV": -5.083}}]}, "notes_on_the_results": {"doubts": ["CCSD(T) isn't given at 1.4 Å, where its two bases seem to have ended in unlike determinants.", "At 1.2, 1.3, 1.5, 1.6, 1.8 Å a coupled-cluster amplitude is over 0.25, so one determinant describes the pair poorly, and MP2 and CCSD(T) are less sure there.", "At 1.2, 1.3, 1.5, 1.6, 1.8 Å MP2 is over 1.5 eV and over 10% from CCSD(T), so its second order isn't enough there."]}, "run_times": ["a free atom's levels in PySCF, in r²SCAN and then Hartree–Fock, to choose its frozen core, 2 runs (1 atoms): 7 to 9 s each on 16 vCPUs (AMD EPYC).", "all-electron runs of a free atom in PySCF: a search of its configurations in r²SCAN, and then LDA, PBE0, ωB97M-V, Hartree–Fock, MP2 and CCSD(T), 2 runs (1 atoms): 110 to 171 s each on 16 vCPUs (Intel Xeon).", "all-electron runs of the pair at each distance in PySCF: a search of its configurations in r²SCAN, and then LDA, PBE0, ωB97M-V, Hartree–Fock, MP2 and CCSD(T) (2 atoms): 9,129 s on 32 vCPUs (AMD EPYC).", "a search of the pair's configurations, in all-electron Hartree–Fock in PySCF (2 atoms): 3,336 s on 16 vCPUs (AMD EPYC).", "all-electron runs of a free atom in PySCF, from each high-spin filling of its s and d orbitals: r²SCAN, LDA, PBE0, ωB97M-V, Hartree–Fock, MP2 and CCSD(T), 2 runs (1 atoms): 98 to 260 s each on 16 vCPUs (AMD EPYC).", "all-electron r²SCAN single points without spin in PySCF, of the pair and its atoms (2 atoms): 191 s on 16 vCPUs (AMD EPYC)."]}